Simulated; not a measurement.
{"formula": "CaCuScTe2S", "space_group": "Cmcm", "property": "orbital make-up of the electronic states", "method": {"name": "r²SCAN, with Löwdin's projections of the states", "program": "our DFT code", "known_error": "In our tests on 61 crystals, our DFT code and VASP agreed within 0.05 eV on a centre and 1 point on a share nine times in ten, but another choice of orbitals often changes a share by 10 to 60% of itself, and typically moves a centre by 0.1 eV, or by 0.3 for an early metal's d and 0.7 for a metal's p."}, "notes": ["Our DFT code projects the states on free atoms' orbitals, made orthogonal by Löwdin's method, and our own script averages over energy, so counts and shares are approximate.", "A shell's centre is the mean energy of the middle 80% of its filled states, over all its element's atoms, and its marks are the means around their 10% and 90% points. Its count includes its share of the bonds, so a formally empty shell has one too.", "Energies are from the valence-band top, and states are counted down to −12 eV, or −17 for Sc 3d, Te 5s, Te 5p and S 3p. A shell may have gaps between its marks, so its centre is a mean and needn't be a level. Weight in a distant band can pull a mark far out, and the centre too.", "The shares of the highest filled and the lowest empty state are means over any states that are degenerate with them. Those within 0.3 eV can differ, since a flatter band nearby can outweigh that state.", "The rest of the states lies in shells that aren't named, such as most elements' outer s, or in no orbital, as between the atoms. Most metals' empty p shells aren't projected on, so their neighbours' counts and shares take in part of that weight.", "The empty d shell of Ca is projected on for the shares, and not for the counts.", "The d shells of Ca and Sc are wide enough to take in part of the neighbours' states, so their weight in the filled states can be too high.", "These states are calculated without spin–orbit coupling, which would split Te 5p.", "The remaining notes are on the crystal's structure and ground state.", "r²SCAN puts Cu's and Ag's filled d levels too high, so such a compound's gap is typically 0.6 to 1.1 eV too narrow, and can close.", "With spin–orbit coupling a gap in r²SCAN is usually too narrow, so it needn't be nearer the real one than the gap without."], "structure": {"cell": {"a": 4.045, "b": 13.871, "c": 10.107}, "sites": [["Ca", "4c", 0, 0.2793, 0.25], ["Cu", "4c", 0, 0.5159, 0.25], ["Sc", "4a", 0, 0, 0], ["Te", "8f", 0, 0.3557, 0.5614], ["S", "4c", 0, 0.9307, 0.25]], "relaxed_in": "r²SCAN", "starting_structure": "a calculated one from the Open Quantum Materials Database"}, "values": {"filled_shells": {"Cu 3d": {"electrons_per_atom": 9.8, "centre_eV": -2.57, "lower_mark_eV": -4.1, "upper_mark_eV": -1.3}, "Sc 3d": {"electrons_per_atom": 1.7, "centre_eV": -2.88, "lower_mark_eV": null, "upper_mark_eV": -1.1}, "Te 5s": {"electrons_per_atom": 1.8, "centre_eV": -11.27, "lower_mark_eV": -11.8, "upper_mark_eV": -8.9}, "Te 5p": {"electrons_per_atom": 4.9, "centre_eV": -2.76, "lower_mark_eV": -4.7, "upper_mark_eV": -0.9}, "S 3p": {"electrons_per_atom": 5.1, "centre_eV": -4.09, "lower_mark_eV": -5.5, "upper_mark_eV": -1.4}}, "shares_within_0.3_eV_of_the_valence_band_top_percent": {"Te 5p": 60, "Cu 3d": 19, "S 3p": 14, "Sc 3d": 4, "Ca 3d": 1, "the rest": 2}, "shares_within_0.3_eV_of_the_conduction_band_bottom_percent": {"Sc 3d": 67, "Ca 3d": 13, "Te 5p": 5, "Cu 3d": 3, "S 3p": 2, "the rest": 9}, "shares_of_the_highest_filled_state_percent": {"Te 5p": 61, "Cu 3d": 20, "S 3p": 18, "the rest": 1}, "shares_of_the_lowest_empty_state_percent": {"Sc 3d": 65, "Ca 3d": 16, "Cu 3d": 4, "S 3p": 3, "Te 5p": 2, "the rest": 10}}, "ground_state": {"method": "r²SCAN", "program": "our DFT code", "energy_above_hull_meV_per_atom": 70, "magnetic_order": "none"}, "notes_on_the_results": {"notes": ["Part of Sc 3d lies far down, among the s bands, which pull its lower mark down to −7.9 eV, so that isn't given as a value."]}, "run_times": {"this_property": ["Our DFT code, r²SCAN single point with density of states, 2 runs (12 atoms, 192 k-points, 1,176-point k-mesh for the density of states): 40 to 41 s each on 16 vCPUs (AMD EPYC).", "Of these, the runs added for the analysis of the shells (methods run: r²SCAN) used 11 vCPU-minutes.", "Of these, the runs added for the analysis of the band edges (methods run: r²SCAN) used 11 vCPU-minutes.", "A calculation may also rest on runs that weren't added for it."]}}